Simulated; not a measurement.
{"formula": "RaCa2MgSi2O8", "space_group": "P-3", "property": "electric field gradients and quadrupole couplings", "method": {"name": "r²SCAN", "program": "dft", "known_error": "In our tests on 74 crystals, 83 quadrupole couplings of various elements lay typically 10% from the measured ones, and within 25% four times in five, though small ones can be far off."}, "notes": ["The gradients are for atoms at rest. Vzz is the tensor's principal value of largest size. A coupling is the size of eQVzz/h, for the isotope's tabulated quadrupole moment Q (Stone, IAEA, INDC(NDS)-0833, 2021). A site's number counts its element's sites in the structure's order.", "We haven't compared a gradient at Ra with measurement, so the known error doesn't cover it.", "The values leave out spin–orbit coupling.", "The remaining notes are on the crystal's structure and ground state.", "Rough estimates, from structures that learned potentials relaxed, put some other structures of this formula higher, and DFT didn't calculate them.", "Nearly all the compounds of Ra from which the hull is built are copies of like elements' compounds, so a missing competing phase is likelier than usual.", "The gap in r²SCAN is typically 20 to 30% too narrow, by our tests."], "structure": {"cell": {"a": 5.46, "c": 6.856}, "sites": [["Ra", "1a", 0, 0, 0], ["Ca", "2d", "1/3", "2/3", 0.3391], ["Mg", "1b", 0, 0, 0.5], ["Si", "2d", "1/3", "2/3", 0.7684], ["O", "2d", "1/3", "2/3", 1.0029], ["O", "6g", 0.1134, 0.3573, 0.6713]], "relaxed_in": "r²SCAN", "starting_structure": "a guess, made by putting other elements into another crystal's structure, with its cell estimated from like compounds, by learned potentials and a fit to DFT's volumes"}, "values": {"sites": {"Ra": {"Vzz_1e21_V_per_m2": -23.3, "asymmetry": 0.0}, "Ca": {"Vzz_1e21_V_per_m2": -0.4, "asymmetry": 0.0, "isotope": "43Ca", "quadrupole_coupling_size_MHz": 0.398, "highest_NQR_line_MHz": 0.085}, "Mg": {"Vzz_1e21_V_per_m2": 0.34, "asymmetry": 0.0, "Vzz_axis": "along c", "isotope": "25Mg", "quadrupole_coupling_size_MHz": 1.63, "highest_NQR_line_MHz": 0.49}, "Si": {"Vzz_1e21_V_per_m2": -2.58, "asymmetry": 0.0}, "O1": {"Vzz_1e21_V_per_m2": 4.62, "asymmetry": 0.0, "isotope": "17O", "quadrupole_coupling_size_MHz": 2.86, "highest_NQR_line_MHz": 0.858}, "O2": {"Vzz_1e21_V_per_m2": 4.47, "asymmetry": 0.14, "isotope": "17O", "quadrupole_coupling_size_MHz": 2.77, "highest_NQR_line_MHz": 0.827}}}, "ground_state": {"method": "r²SCAN", "program": "dft", "energy_above_hull_meV_per_atom": 0, "magnetic_order": "none"}, "run_times": {"this_property": ["r²SCAN single point with electric field gradients (14 atoms, 294 k-points): 27 s on 4 vCPUs (Intel Xeon)."]}}